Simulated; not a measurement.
{"formula": "GaSnON", "space_group": "Pca2_1", "property": "electric field gradients and quadrupole couplings", "method": {"name": "r²SCAN+rVV10", "program": "dft", "known_error": "In our tests on 74 crystals, 83 quadrupole couplings of various elements lay typically 10% from the measured ones, and within 25% four times in five, though small ones can be far off."}, "notes": ["The gradients are for atoms at rest. Vzz is the tensor's principal value of largest size. A coupling is the size of eQVzz/h, for the isotope's tabulated quadrupole moment Q (Stone, IAEA, INDC(NDS)-0833, 2021).", "Spin–orbit coupling is left out, which can move the gradients at and beside Sn. In our tests it moved some heavy elements' by next to nothing, and Bi's in Bi₂Se₃ by over half.", "The remaining notes are on the crystal's structure and ground state.", "The gap in r²SCAN+rVV10 is typically 20 to 30% too narrow, by our tests."], "values": {"sites": {"Ga": {"Vzz_1e21_V_per_m2": 5.61, "asymmetry": 0.35, "Vzz_axis": "towards a neighbouring O", "isotope": "69Ga", "quadrupole_coupling_size_MHz": 23.2, "highest_NQR_line_MHz": 11.8}, "Sn": {"Vzz_1e21_V_per_m2": -27.9, "asymmetry": 0.28}, "O": {"Vzz_1e21_V_per_m2": -8.16, "asymmetry": 0.33, "isotope": "17O", "quadrupole_coupling_size_MHz": 5.05, "highest_NQR_line_MHz": 1.49}, "N": {"Vzz_1e21_V_per_m2": -1.11, "asymmetry": 0.22, "isotope": "14N", "quadrupole_coupling_size_MHz": 0.548, "highest_NQR_line_MHz": 0.441}}}, "structure": {"cell": {"a": 5.531, "b": 8.757, "c": 5.156}, "sites": [["Ga", "4a", 0.0777, 0.0803, 0], ["Sn", "4a", 0.0429, 0.6787, 0.0132], ["O", "4a", 0.1057, 0.7534, 0.6279], ["N", "4a", 0.0955, 0.0962, 0.6267]], "relaxed_in": "r²SCAN+rVV10", "starting_structure": "a calculated one from the Open Quantum Materials Database"}, "ground_state": {"method": "r²SCAN+rVV10", "program": "dft", "energy_above_hull_meV_per_atom": 76, "magnetic_order": "none"}, "notes_on_the_results": {"notes": ["By Löwdin's projections, Ga's p orbital along the axis of Vzz holds 0.43 electrons, and the two across it 0.49 each on average. These counts move charge from anions to cations, so they compare only between sites with like neighbours, and to about 0.03 electron. In our tests an imbalance of under 0.2 electron followed the gradient poorly."]}, "run_times": {"this_property": ["r²SCAN+rVV10 single point with electric field gradients (16 atoms, 150 k-points): 29 s on 4 vCPUs (AMD EPYC).", "r²SCAN+rVV10 single point (16 atoms, 150 k-points): 37 s on 4 vCPUs (AMD EPYC).", "Together these used 4.4 vCPU-minutes."]}}